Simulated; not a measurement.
{"formula": "ZrI3", "space_group": "Pmmn", "property": "relaxed structure and ground state", "method": {"name": "RPBE", "program": "dft", "in_general": "The crystal is relaxed with density functional theory in a plane-wave PAW code, using RPBE, a GGA functional, with spin. DFT starts from a learned potential's guess (PET-MAD or PET-OMat) where that lies near the starting structure, and from the starting structure too where the guess goes far. A few collinear magnetic orders are tried wherever a moment survives, and the relaxation keeps the starting symmetry unless such an order lowers it. All this is at 0 K, for perfectly ordered crystals, without zero-point energy, spin–orbit coupling, a Hubbard U or long-range dispersion forces.", "caveats": ["Spin–orbit coupling, which is left out, may narrow or close this gap. In our tests on 207 iodides, pooled over methods from PBE and r²SCAN to hybrids and G₀W₀, it took 0.2 eV off the gap in the median, and up to 0.5.", "An early structure has it in P6₃/mcm. This is the later one, in Pmmn, with Zr in pairs."]}, "caution": "Some of these results are doubtful; see the notes after them.", "structure": {"origin_choice": 2, "cell": {"a": 6.781, "b": 15.777, "c": 9.139}, "sites": [["Zr", "4f", 0.0184, 0.25, 0.2461], ["I", "2a", 0.25, 0.25, 0.9777], ["I", "2b", 0.25, 0.75, 0.4944], ["I", "4e", 0.25, 0.1153, 0.3805], ["I", "4e", 0.25, 0.6199, 0.8834]], "relaxed_in": "RPBE", "starting_structure": "a calculated one from the Materials Project", "before_relaxation": {"space_group": "Pmmn", "origin_choice": 2, "cell": {"a": 6.68, "b": 13.194, "c": 7.6}, "sites": [["Zr", "4f", 0.0178, 0.25, 0.2469], ["I", "2a", 0.25, 0.25, 0.9266], ["I", "2b", 0.25, 0.75, 0.4424], ["I", "4e", 0.25, 0.0904, 0.4076], ["I", "4e", 0.25, 0.595, 0.9081]]}}, "values": {"volume_Å3_per_atom": 61.11, "density_g_per_cm3": 3.21, "formation_energy_eV_per_atom": -0.996, "band_gap_eV": 0.34, "least_direct_gap_eV": 0.34, "magnetic_order": "none"}, "notes_on_the_results": {"notes": ["Relaxed ZrI₃: space group Pmmn, 16 atoms in the primitive cell, 61.11 Å³ per atom, 3.21 g/cm³", "Neighbours: Zr has 6 I (3 at 2.91 and 3 at 2.99 Å) and 2 Zr at 3.14 and 3.64 Å [ZrI₆ octahedron, angles 87 to 94°]. I1 has 2 Zr at 2.91 Å (65° apart). I2 has 2 Zr at 2.99 Å (75° apart). I3 has 2 Zr at 2.91 Å (65° apart). I4 has 2 Zr at 2.99 Å (75° apart).", "The strongest bonds, judged by their lengths, form chains, and the shortest contact between those is I–I at 5.43 Å.", "DFT ends in this structure from a learned potential's guess, which lay near the starting structure.", "Formation energy: −0.996 eV per atom, from hcp Zr (space group P6_3/mmc) and solid I₂ (space group Cmce).", "Magnetism: no moments. No lower state came from starting with parallel or opposed spins.", "Band gap (RPBE): 0.34 eV, direct, at the zone-boundary point k = (0.5, 0.5, 0.5). Spin–orbit coupling, which is left out, may narrow or close this gap. In our tests on 207 iodides, pooled over methods from PBE and r²SCAN to hybrids and G₀W₀, it took 0.2 eV off the gap in the median, and up to 0.5. Here k is in the reciprocal axes of the conventional cell."], "on_the_method": {"caveats": ["Its layers, chains or molecules are all but unbound in this functional, so its volume probably depends on where the relaxation stopped."]}}, "run_times": {"this_calculation": ["The learned potential PET-MAD, first guess at the structure, which DFT may not use (16 atoms): 13 s on 4 vCPUs (AMD EPYC).", "RPBE single point, 5 runs (16 atoms): from 6 s (12 k-points, light settings) to 25 s (48 k-points) on 4 vCPUs (AMD EPYC), summing to 78 s.", "RPBE relaxation, 3 runs (16 atoms): from 11 s (40 k-points, 2 steps) to 25 s (36 k-points, 10 steps) on 16 vCPUs (AMD EPYC), summing to 49 s.", "RPBE single point with band energies, 2 runs (16 atoms, 24 k-points): 17 s (bands at 23 k-points) and 19 s (bands at 62 k-points) on 16 vCPUs.", "RPBE single point with band energies (16 atoms, 24 k-points, bands at 6 k-points): 15 s on 4 vCPUs (AMD EPYC).", "Together these used 30 vCPU-minutes."]}}